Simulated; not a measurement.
{"formula": "Ba6SnNb4O18", "space_group": "R-3m", "property": "dielectric response", "method": {"name": "r²SCAN perturbation theory, at 0 K", "program": "dft", "known_error": "In our tests against measurements, in r²SCAN, electronic permittivities under 5, in transition metals' compounds, were typically 10% off (4 crystals), and static ones from 20 to 40 were 16% off (20, mostly measured at room temperature)."}, "notes": ["The indices and the reflectance, at normal incidence, hold well below the gap and above the vibrations, and the polarisability is by Clausius and Mossotti's relation. A single permittivity is a mean over directions, and the single index and the reflectance follow from the mean electronic permittivity. The principal indices are listed lowest first, and the birefringence is their spread.", "Tensors have x along a and y in the plane of a and b, and a Born tensor is that of the atom at its site's listed position, with a row for each direction of the field. An element's sites are numbered in the structure's order.", "The listed frequencies are harmonic, at Γ and transverse, with each degenerate set given once. Stability away from Γ wasn't calculated.", "The values leave out spin–orbit coupling.", "The remaining notes are on the crystal's structure and ground state.", "In a wide-gap oxide of Ti, V, Nb, Ta, Mo or W, the gap in r²SCAN is typically 0 to 15% below the measured edge of absorption, by our tests."], "caution": "Some of these results are doubtful; see the notes after them.", "values": {"static_permittivity": 31.2, "electronic_permittivity": 4.51, "ionic_permittivity": 26.7, "refractive_index": 2.12, "principal_refractive_indices": [2.056, 2.158, 2.158], "birefringence": 0.102, "reflectance_below_the_gap": 0.13, "electronic_polarisability_Å3_per_formula_unit": 53.6, "static_permittivity_tensor": [[37.0, 0, 0], [0, 37.0, 0], [0, 0, 19.7]], "electronic_permittivity_tensor": [[4.66, 0, 0], [0, 4.66, 0], [0, 0, 4.23]], "born_charges_e": [{"site": "Ba1", "mean": 2.77, "tensor": [[2.97, 0, 0], [0, 2.97, 0], [0, 0, 2.35]]}, {"site": "Ba2", "mean": 3.11, "tensor": [[2.89, 0, 0], [0, 2.89, 0], [0, 0, 3.54]]}, {"site": "Ba3", "mean": 2.67, "tensor": [[2.77, 0, 0], [0, 2.77, 0], [0, 0, 2.47]]}, {"site": "Sn", "mean": 5.01, "tensor": [[5.18, 0, 0], [0, 5.18, 0], [0, 0, 4.66]]}, {"site": "Nb1", "mean": 6.77, "tensor": [[7.15, 0, 0], [0, 7.15, 0], [0, 0, 6.0]]}, {"site": "Nb2", "mean": 5.81, "tensor": [[6.35, 0, 0], [0, 6.35, 0], [0, 0, 4.74]]}, {"site": "O1", "mean": -2.69, "tensor": [[-3.13, 0.64, 0.96], [0.64, -2.39, -0.55], [0.91, -0.53, -2.54]]}, {"site": "O2", "mean": -2.78, "tensor": [[-3.53, 1.03, 1.37], [1.03, -2.34, -0.79], [1.13, -0.65, -2.46]]}, {"site": "O3", "mean": -2.42, "tensor": [[-3.0, 0.77, 0.61], [0.77, -2.11, -0.35], [0.7, -0.4, -2.14]]}], "infrared_active_frequencies_cm-1": [61, 98, 102, 116, 135, 138, 153, 159, 192, 228, 257, 270, 276, 299, 310, 340, 394, 417, 430, 531, 559, 574, 691, 771, 849], "permittivity_that_each_adds": [6.1, 2.06, 0.01, 0.2, 0.4, 6.0, 0.16, 0.44, 0.23, 5.4, 0.47, 0.6, 0.02, 1.12, 1.74, 0.0, 0.01, 0.0, 0.01, 0.95, 0.02, 0.48, 0.29, 0.01, 0.01], "other_optical_frequencies_cm-1": [68, 84, 94, 104, 108, 114, 114, 116, 130, 150, 151, 163, 164, 209, 235, 250, 251, 267, 277, 293, 351, 397, 399, 425, 433, 468, 537, 681, 718, 778, 847], "highest_polar_longitudinal_frequency_cm-1": 853}, "structure": {"cell": {"a": 5.816, "c": 42.607}, "sites": [["Ba", "6c", 0, 0, 0.086], ["Ba", "6c", 0, 0, 0.1864], ["Ba", "6c", 0, 0, 0.3614], ["Sn", "3a", 0, 0, 0], ["Nb", "6c", 0, 0, 0.2762], ["Nb", "6c", 0, 0, 0.4492], ["O", "18h", 0.1635, 0.8365, 0.6944], ["O", "18h", 0.1636, 0.8364, 0.2521], ["O", "18h", 0.1634, 0.8366, 0.5313]], "relaxed_in": "r²SCAN", "starting_structure": "a calculated one from the Materials Cloud three-dimensional crystals database, as copied in the data set Massive Atomic Diversity"}, "ground_state": {"method": "r²SCAN", "program": "dft", "energy_above_hull_meV_per_atom": 0, "magnetic_order": "none"}, "notes_on_the_results": {"notes": ["The k-mesh may be coarse for the vibrations. It wasn't refined further, since a small error in their forces would change the static permittivity by under 4%.", "Of the 26.7 that the ions add to the mean permittivity, 6.10 comes from the vibration at 61 cm⁻¹ (kinetic energy 77% Ba), 6.00 from that at 138 cm⁻¹ (54% Ba, 27% O and 11% Nb) and 5.40 from that at 228 cm⁻¹ (64% O, 21% Sn and 14% Nb). The polar vibrations' mean frequency, weighted by what each adds and taken over inverse squares, is 105 cm⁻¹.", "The lowest optical vibration's kinetic energy is 77% Ba, and the highest one's 95% O.", "The structure's symmetry forbids piezoelectricity."]}, "run_times": {"this_property": ["r²SCAN DFPT Γ-point phonons, permittivity and Born charges with their ground state (29 atoms, 32 k-points, further k-points of its own for the field's response): 1.8 min on 16 vCPUs (AMD EPYC)."]}}